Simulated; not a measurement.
{"formula": "CdH2SCl2", "space_group": "Cmc2_1", "property": "orbital make-up of the electronic states", "method": {"name": "r²SCAN+rVV10, with Löwdin's projections of the states", "program": "our DFT code", "known_error": "In our tests on 61 crystals, our DFT code and VASP agreed within 0.05 eV on a centre and 1 point on a share nine times in ten, but another choice of orbitals often changes a share by 10 to 60% of itself, and typically moves a centre by 0.1 eV, or by 0.3 for an early metal's d and 0.7 for a metal's p."}, "notes": ["Our DFT code projects the states on free atoms' orbitals, made orthogonal by Löwdin's method, and our own script averages over energy, so counts and shares are approximate.", "A shell's centre is the mean energy of the middle 80% of its filled states, over all its element's atoms, and its marks are the means around their 10% and 90% points. Its count includes its share of the bonds, so a formally empty shell has one too.", "In our tests against measurement (in arXiv:1505.05245 and arXiv:2007.11150), r²SCAN put the d states of Zn and Cd 1.6 to 3.2 eV too high.", "Energies are from the valence-band top, and states are counted down to −12 eV, or −17 for Cd 4d, S 3p and Cl 3p. A shell may have gaps between its marks, so its centre is a mean and needn't be a level. Weight in a distant band can pull a mark far out, and the centre too.", "The shares of the highest filled and the lowest empty state are means over any states that are degenerate with them. Those within 0.3 eV can differ, since a flatter band nearby can outweigh that state.", "The remaining notes are on the crystal's structure and ground state.", "The gap in r²SCAN+rVV10 is typically 20 to 30% too narrow, by our tests."], "caution": "Some of these results are doubtful; see the notes after them.", "structure": {"cell": {"a": 10.149, "b": 7.055, "c": 6.347}, "sites": [["Cd", "4a", 0, 0.1132, 0], ["H", "8b", 0.097, 0.3174, 0.3965], ["S", "4a", 0, 0.389, 0.273], ["Cl", "8b", 0.167, 0.1139, 0.6962]], "relaxed_in": "r²SCAN+rVV10", "starting_structure": "a calculated one from the Alexandria database"}, "values": {"filled_shells": {"Cd 4d": {"electrons_per_atom": 10.0, "centre_eV": -6.72, "lower_mark_eV": -6.9, "upper_mark_eV": -6.2}, "H 1s": {"electrons_per_atom": 0.6, "centre_eV": -4.87, "lower_mark_eV": -5.5, "upper_mark_eV": -3.1}, "S 3p": {"electrons_per_atom": 4.4, "centre_eV": -2.97, "lower_mark_eV": null, "upper_mark_eV": -0.5}, "Cl 3p": {"electrons_per_atom": 5.7, "centre_eV": -1.14, "lower_mark_eV": -3.0, "upper_mark_eV": -0.2}}, "shares_within_0.3_eV_of_the_valence_band_top_percent": {"Cl 3p": 91, "S 3p": 5, "Cd 4d": 4, "the rest": 1}, "shares_within_0.3_eV_of_the_conduction_band_bottom_percent": {"Cl 3p": 14, "S 3p": 7, "H 1s": 6, "the rest": 74}, "shares_of_the_highest_filled_state_percent": {"Cl 3p": 94, "Cd 4d": 3, "S 3p": 2, "the rest": 1}, "shares_of_the_lowest_empty_state_percent": {"Cl 3p": 12, "H 1s": 7, "S 3p": 6, "the rest": 75}}, "ground_state": {"method": "r²SCAN+rVV10", "program": "our DFT code", "energy_above_hull_meV_per_atom": 38, "magnetic_order": "none"}, "notes_on_the_results": {"notes": ["Part of S 3p lies far down, among the s bands, which pull its lower mark down to −5.4 eV, so that isn't given as a value.", "The rest of the states lies in shells that aren't named, such as most elements' outer s, or in no orbital, as between the atoms. At the conduction-band bottom it is so large that the named shells are a poor description. Most metals' empty p shells aren't projected on, so their neighbours' counts and shares take in part of that weight."]}, "run_times": {"this_property": ["Our DFT code, r²SCAN+rVV10 single point with density of states (12 atoms, 100 k-points, 900-point k-mesh for the density of states): 13 s on 16 vCPUs (AMD EPYC)."]}}